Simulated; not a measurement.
{"material": "amorphous Ge₄₀Sb₂₂Te₃₈", "family": "infrared chalcogenide glasses", "design": {"base": "Sb", "second": "Ge", "second_percent": 40, "third": "Te", "third_percent": 38, "fourth": null, "fourth_percent": 0}, "nominal_atomic_percent": {"Ge": 40.0, "Sb": 22.0, "Te": 38.0}, "method": "One cell of this glass, which learned potentials quenched from the melt and DFT then relaxed. One cell's values scatter about the glass's. The melts were cooled under a load, which was chosen to bring six trial glasses near their measured densities. So fast a quench leaves more disorder than a real glass has, and the composition may really crystallise or unmix. The cells were relaxed in r²SCAN+rVV10 at one k-point, without spin, first by VASP and then more tightly by our DFT code, which moved this cell's atoms by up to 0.04 Å. The density, the neighbours, the spectrum and HSE06's levels are our DFT code's, of the cells as it left them. The moduli, the formation energy and any dielectric constant are VASP's, of the cells as VASP had left them. A cell counts as relaxed if no force is over 0.15 eV/Å. A learned potential proposes how the ions follow a strain or a field, and directions in which it slides are pinned. That can leave one cell's modulus a fifth too high. The moduli are Voigt's averages, an upper bound. Neighbours are counted within 0.4 Å of the sum of their covalent radii but not across four-membered rings, and their means are over the atoms. The mean bond length averages each kind of bond's median. The formation energy is from the elements' crystals and molecules, whose runs had their own cutoff and k-meshes, with no correction. The electrons' responses are plain r²SCAN's. The spectrum is our DFT code's, of independent electrons on a 2×2×2 mesh, with the empty bands raised by HSE06's shift. Tauc's line is fitted where α is 100,000 to 400,000 per cm. The index is at 1550 nm, from that spectrum alone. The index leaves out the defects' absorption, below the Tauc gap or under 0.25 eV in r²SCAN. A nearly gapless cell's index can be a fifth from the others'. In plain r²SCAN this cell's gap is 0.26 eV at Γ, but 0.06 eV on the spectrum's mesh, so a gap at Γ overstates its band gap.", "check_against_measurements": {"summary": "Against measurements on chalcogenide films and glasses, this method's mean error, and its root-mean-square error in a change, were: density 3% low and 4% (32 cases, and 1 with no value); Young's modulus 14% low and 20% (32 cases); index 7% high and 11% (18 cases); dielectric constant κ 4% high and 24% (8 cases, and 2 with no value); Tauc gap 22% low and 29% (27 cases). Over amorphous materials of all sorts, they were 1% high and 2% for 50 bond lengths, and 1% high and 13% for 53 coordination numbers. Between like materials the Tauc gap did no better than predicting no change. There were too few cases to judge dielectric constant κ. No formation energy or thermal conductivity was compared. The check didn't have our DFT code's relaxation, spectra and levels, so the errors with those are untested.", "properties": {"density": {"bar": "met", "least_change_taken_as_resolved": "10%"}, "Young's modulus": {"bar": "missed, with an error in a change of 20%, against a bar of 13% and 44% for predicting no change", "least_change_taken_as_resolved": "22%"}, "refractive index": {"bar": "missed, with an error in a change of 11%, against a bar of 3.5% and 22% for predicting no change", "least_change_taken_as_resolved": "13%"}, "mean bond length": {"bar": "missed, with an error in a change of 2.7% among films, against a bar of 2% and 22% for predicting no change", "least_change_taken_as_resolved": "4%"}, "mean coordination number": {"bar": "missed, with an error in a change of 13% (15% among films), against a bar of 10% and 69% for predicting no change", "least_change_taken_as_resolved": "17%"}}, "failed": {"Tauc gap, between like materials": "an error in a change of 29%, against a bar of 9% and 24% for predicting no change"}}, "atoms_in_the_cell": {"Ge": 40, "Sb": 22, "Te": 38}, "density_g_per_cm3": 5.631, "youngs_modulus_gpa": null, "mean_coordination": 3.02, "mean_bond_length_angstrom": 2.699, "formation_energy_ev_per_atom": 0.079, "refractive_index": 4.879, "tauc_gap_ev": 0.432, "bulk_modulus_gpa": null, "shear_modulus_gpa": null, "hse06_gap_between_levels_at_gamma_ev": 0.407, "failures": ["It gave no response to a field. As VASP had left it, its gap in r²SCAN is under 0.25 eV, which is too narrow for a finite field."], "structure_from_the_learned_potential": {"cubic_cell_side_angstrom": 14.423, "positions_angstrom": {"Ge": [[9.652, 0.201, 5.963], [2.053, 5.371, 0.719], [11.583, 4.16, 11.022], [2.397, 12.981, 9.159], [6.405, 4.162, 0.699], [13.318, 5.511, 5.515], [2.961, 11.835, 4.254], [12.242, 5.734, 9.259], [1.569, 10.03, 10.887], [3.208, 1.128, 2.495], [7.116, 5.981, 4.119], [7.031, 13.829, 11.138], [1.648, 8.967, 6.462], [9.496, 1.567, 2.495], [8.329, 6.608, 11.106], [6.557, 12.503, 13.245], [6.504, 1.796, 0.023], [10.19, 11.731, 13.612], [8.497, 13.16, 0.18], [5.293, 5.11, 2.686], [5.258, 0.268, 1.543], [11.437, 13.301, 12.28], [1.529, 1.467, 0.796], [9.359, 5.42, 3.252], [6.416, 13.881, 8.68], [3.148, 14.403, 12.204], [14.033, 2.042, 12.408], [9.1, 2.682, 5.951], [9.167, 7.907, 7.081], [3.712, 6.958, 11.104], [10.198, 13.934, 3.632], [8.48, 12.565, 2.555], [4.239, 13.3, 7.651], [0.203, 6.622, 8.958], [8.782, 7.239, 13.695], [0.797, 14.154, 13.558], [12.35, 6.399, 1.627], [12.869, 10.684, 9.246], [2.242, 14.229, 4.297], [12.753, 11.726, 5.726]], "Sb": [[12.607, 12.904, 3.237], [14.088, 0.662, 4.492], [0.542, 6.511, 13.24], [13.892, 2.419, 2.157], [6.626, 9.939, 12.623], [7.916, 12.728, 6.8], [5.539, 7.683, 7.005], [5.504, 1.469, 11.973], [10.865, 3.345, 3.902], [11.491, 10.424, 1.082], [0.936, 4.738, 3.057], [10.129, 11.872, 8.471], [4.055, 7.056, 1.335], [4.503, 3.172, 9.674], [7.197, 8.786, 0.798], [3.44, 3.495, 3.772], [3.24, 4.524, 6.567], [4.193, 12.692, 0.146], [0.055, 10.085, 14.16], [9.084, 9.983, 2.665], [9.13, 1.316, 14.258], [6.279, 13.497, 3.708]], "Te": [[6.641, 2.0, 8.201], [9.622, 0.122, 10.739], [0.993, 12.293, 1.167], [3.725, 0.894, 6.135], [9.034, 4.897, 0.661], [5.779, 5.701, 9.784], [10.438, 7.605, 9.542], [13.58, 12.537, 11.083], [3.005, 6.917, 5.052], [1.929, 0.968, 9.996], [4.781, 11.049, 2.451], [1.727, 5.087, 10.988], [9.003, 4.026, 11.284], [4.467, 11.105, 6.268], [11.349, 7.943, 14.028], [0.104, 8.009, 1.765], [7.268, 1.944, 3.912], [13.691, 8.563, 10.759], [3.027, 3.215, 13.998], [7.089, 5.283, 6.617], [10.363, 10.404, 5.986], [2.562, 8.884, 13.188], [0.974, 10.231, 4.082], [0.577, 11.649, 7.769], [10.981, 7.365, 3.752], [3.071, 8.643, 9.116], [12.622, 1.955, 10.159], [6.747, 8.529, 4.484], [3.844, 12.042, 11.11], [7.362, 9.32, 8.534], [11.832, 13.88, 7.305], [9.257, 10.207, 11.742], [0.583, 3.957, 7.12], [11.431, 4.415, 7.179], [13.536, 7.998, 6.699], [12.408, 0.477, 14.101], [12.767, 4.337, 13.408], [5.43, 5.977, 13.458]]}}, "structure_relaxed_by_dft": {"cubic_cell_side_angstrom": 14.544, "positions_angstrom": {"Ge": [[9.75, 0.238, 6.01], [2.04, 5.323, 0.692], [11.689, 4.185, 11.095], [2.425, 13.1, 9.303], [6.452, 4.242, 0.706], [13.457, 5.523, 5.551], [3.04, 11.9, 4.209], [12.325, 5.771, 9.328], [1.622, 10.158, 10.935], [3.24, 1.116, 2.482], [7.13, 6.029, 4.198], [7.238, 13.863, 11.228], [1.67, 9.054, 6.538], [9.636, 1.573, 2.553], [8.423, 6.65, 11.208], [6.624, 12.625, 13.402], [6.569, 1.86, 0.049], [10.259, 11.859, 13.721], [8.589, 13.306, 0.211], [5.315, 5.15, 2.705], [5.309, 0.287, 1.528], [11.518, 13.419, 12.366], [1.501, 1.465, 0.831], [9.404, 5.468, 3.324], [6.508, 13.938, 8.75], [3.317, 0.05, 12.362], [14.127, 2.035, 12.498], [9.127, 2.703, 5.99], [9.321, 7.864, 7.246], [3.724, 7.02, 11.193], [10.3, 14.028, 3.707], [8.564, 12.688, 2.572], [4.267, 13.399, 7.755], [0.102, 6.837, 9.109], [8.744, 7.301, 13.851], [0.725, 14.165, 13.804], [12.414, 6.437, 1.606], [12.923, 10.883, 9.359], [2.313, 14.303, 4.3], [12.887, 11.803, 5.845]], "Sb": [[12.69, 12.963, 3.322], [14.245, 0.576, 4.518], [0.523, 6.592, 13.385], [14.012, 2.432, 2.243], [6.668, 10.073, 12.688], [7.968, 12.926, 6.741], [5.558, 7.961, 6.965], [5.717, 1.412, 12.041], [10.94, 3.396, 3.977], [11.553, 10.502, 1.054], [0.944, 4.746, 3.09], [10.061, 11.828, 8.346], [4.014, 7.044, 1.317], [4.777, 3.066, 9.793], [7.173, 8.976, 0.771], [3.451, 3.507, 3.764], [3.253, 4.532, 6.55], [4.211, 12.835, 0.131], [14.522, 10.131, 14.312], [9.109, 10.09, 2.625], [9.183, 1.378, 14.45], [6.35, 13.635, 3.698]], "Te": [[6.897, 1.942, 8.275], [9.775, 0.183, 10.81], [0.95, 12.283, 1.251], [3.805, 0.858, 6.173], [9.068, 4.982, 0.714], [5.858, 5.663, 9.956], [10.564, 7.671, 9.701], [13.697, 12.73, 11.158], [2.999, 6.982, 5.167], [2.048, 0.987, 10.141], [4.867, 11.13, 2.381], [1.687, 5.278, 11.036], [9.107, 4.073, 11.376], [4.553, 11.247, 6.247], [11.342, 8.003, 14.168], [0.039, 8.095, 1.768], [7.368, 1.954, 3.913], [13.78, 8.76, 10.847], [2.96, 3.18, 14.023], [6.989, 5.448, 6.735], [10.545, 10.327, 5.985], [2.531, 8.994, 13.28], [1.019, 10.302, 4.215], [0.593, 11.724, 7.925], [11.093, 7.425, 3.743], [3.057, 8.659, 9.18], [12.742, 1.987, 10.216], [6.785, 8.609, 4.451], [3.928, 12.178, 11.233], [7.487, 9.351, 8.64], [11.878, 13.931, 7.371], [9.317, 10.363, 11.818], [0.589, 3.953, 7.088], [11.424, 4.637, 7.178], [13.728, 8.045, 6.743], [12.553, 0.431, 14.222], [12.895, 4.353, 13.466], [5.412, 6.019, 13.586]]}}, "structure_as_vasp_had_left_it": {"cubic_cell_side_angstrom": 14.562, "positions_angstrom": {"Ge": [[9.772, 0.241, 6.017], [2.037, 5.326, 0.698], [11.699, 4.19, 11.103], [2.435, 13.116, 9.316], [6.456, 4.244, 0.718], [13.466, 5.542, 5.547], [3.047, 11.91, 4.205], [12.329, 5.78, 9.333], [1.625, 10.17, 10.953], [3.239, 1.114, 2.482], [7.137, 6.028, 4.218], [7.262, 13.881, 11.239], [1.66, 9.079, 6.561], [9.663, 1.572, 2.553], [8.43, 6.645, 11.223], [6.634, 12.648, 13.417], [6.586, 1.862, 0.058], [10.279, 11.877, 13.731], [8.607, 13.326, 0.208], [5.319, 5.152, 2.72], [5.315, 0.287, 1.53], [11.538, 13.435, 12.364], [1.501, 1.463, 0.823], [9.418, 5.47, 3.342], [6.521, 13.955, 8.762], [3.355, 0.069, 12.378], [14.153, 2.049, 12.506], [9.146, 2.709, 6.004], [9.306, 7.864, 7.259], [3.728, 7.03, 11.217], [10.322, 14.04, 3.713], [8.58, 12.706, 2.571], [4.278, 13.414, 7.764], [0.095, 6.831, 9.106], [8.739, 7.309, 13.871], [0.732, 14.175, 13.803], [12.424, 6.441, 1.602], [12.935, 10.886, 9.357], [2.316, 14.314, 4.303], [12.898, 11.797, 5.861]], "Sb": [[12.713, 12.963, 3.331], [14.261, 0.569, 4.532], [0.52, 6.6, 13.401], [14.022, 2.427, 2.245], [6.672, 10.09, 12.7], [7.978, 12.951, 6.741], [5.539, 7.998, 6.965], [5.757, 1.43, 12.05], [10.968, 3.397, 3.986], [11.572, 10.517, 1.055], [0.934, 4.748, 3.101], [10.063, 11.834, 8.354], [4.017, 7.051, 1.328], [4.785, 3.07, 9.806], [7.168, 8.995, 0.776], [3.447, 3.507, 3.779], [3.248, 4.532, 6.572], [4.207, 12.853, 0.123], [14.535, 10.143, 14.328], [9.12, 10.102, 2.629], [9.206, 1.385, 14.462], [6.359, 13.648, 3.703]], "Te": [[6.909, 1.945, 8.278], [9.799, 0.19, 10.81], [0.952, 12.305, 1.247], [3.813, 0.856, 6.177], [9.077, 4.991, 0.727], [5.875, 5.671, 9.981], [10.568, 7.683, 9.713], [13.715, 12.763, 11.137], [2.99, 6.992, 5.192], [2.059, 0.992, 10.157], [4.878, 11.143, 2.378], [1.692, 5.281, 11.056], [9.115, 4.065, 11.392], [4.567, 11.262, 6.246], [11.346, 8.012, 14.185], [0.038, 8.104, 1.771], [7.388, 1.955, 3.914], [13.796, 8.769, 10.857], [2.977, 3.184, 14.048], [6.974, 5.471, 6.764], [10.537, 10.331, 5.99], [2.536, 9.005, 13.302], [1.026, 10.307, 4.218], [0.604, 11.731, 7.928], [11.113, 7.434, 3.754], [3.068, 8.667, 9.191], [12.761, 1.994, 10.22], [6.801, 8.616, 4.45], [3.933, 12.193, 11.254], [7.478, 9.363, 8.661], [11.899, 13.939, 7.381], [9.331, 10.371, 11.832], [0.573, 3.964, 7.105], [11.418, 4.659, 7.172], [13.731, 8.066, 6.757], [12.576, 0.429, 14.225], [12.905, 4.365, 13.478], [5.417, 6.024, 13.609]]}}, "notes_on_the_results": {"why_null": "Values of youngs_modulus_gpa, bulk_modulus_gpa and shear_modulus_gpa that aren't known to be sound are left out."}, "run_times": ["melt and quench on a learned NEP in LAMMPS, and an anneal on PET-MAD-S 1.6, 6 runs (100 atoms): 887 to 1,475 s each on 4 vCPUs (AMD EPYC).", "r²SCAN+rVV10 relaxation in our DFT code, 6 runs (100 atoms): 54 to 146 s each on 8 vCPUs (AMD EPYC).", "r²SCAN optical spectrum and HSE06 levels in our DFT code, 6 runs (100 atoms): 119 to 175 s each on 16 vCPUs (AMD EPYC, Intel Xeon)."]}